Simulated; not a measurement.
{"material": "amorphous SiO₂/largely crystalline HfO₂ with an oxide layer of 75% Be and 25% Ce", "family": "dipole layers between amorphous silica and largely crystalline hafnia", "design": {"dopant": "Be", "codopant": "Ce", "share": 25}, "added_cations_1e14_per_cm2": {"Be": 5.44, "Ce": 1.81}, "method": "Learned potentials made this structure. NEP89 quenched the two films, and PET-MAD relaxed them, and then, with every mass set to 25 u, melted the middle of the stack at 5000 K, held it at 3200 K for 4.5 ps, cooled it to 1400 K in 9 ps and then to 100 K, and relaxed it. r²SCAN at 500 eV (PAW, Γ point, dipole correction) then relaxed it for up to 12 steps, towards 0.12 eV/Å. Atoms tagged 0 stayed where the potentials put them, and those tagged 2 moved as one body. The undoped stacks' and crystalline oxides' values were calculated beforehand in the DFT code, with the same PAW files. A threshold shift is the vacuum step of a blank, which is the same stack with a layer of HfO₂, less this stack's.", "check_against_measurements": "This method missed its check: for six elements, differences between mean shifts were 0.32 V off, where 0.25 was allowed and predicting no change gives 0.44. That supports a large change's direction, and not its size. The other quantities are unchecked. No measured shift was compared for Be. No measured shift was compared for Ce.", "limits": "There is no silicon channel, gate metal or fixed charge, and the layer was put at the interface by hand. The potentials have no explicit long-range electrostatics. PET-MAD's energies favour large dipoles more than r²SCAN's do, so it probably exaggerates differences between layers. The slab's free faces can set its gap. The melt's height is fixed by an assumed volume for each oxide, which the added thickness mostly repeats.", "note": "This is one small glass. Its step scatters from glass to glass by 0.6 to 1.2 V, depending on the layer, so only the mean of many is a prediction. A state's shares are as the DFT code divides it among the atoms, and another division would give other shares.", "zero_of_the_shifts": "The blank only adds HfO₂ to HfO₂, which should shift nothing, yet its vacuum step lies 0.26 ± 0.05 V from that of the stack with no layer, for an unknown cause. So the zero of these shifts is unsure by about that much, and those from the blank were mostly more negative than the measured ones. This layer's mean shift is negative from the blank and positive from the stack with no layer, so the calculation doesn't show which way it moves a threshold.", "threshold_shift_of_all_cells_V": {"mean": -0.1, "standard_error": 0.067, "cells": 124, "mean_from_the_stack_with_no_layer": 0.153}, "r2SCAN": {"vacuum_step_hafnia_less_silica_eV": -0.837, "slab_gap_eV": 1.582, "highest_filled_state_shares": {"Si": 0.0, "O": 0.95, "Hf": 0.03, "Ce": 0.0, "Be": 0.01}, "lowest_empty_state_shares": {"Si": 0.0, "O": 0.04, "Hf": 0.0, "Ce": 0.95, "Be": 0.0}, "threshold_shift_V": -0.707, "largest_force_left_eV_per_angstrom": 0.373, "dopants": {"Be": {"effective_coordination_number": 2.96, "oxygen_bond_angstrom": 1.549, "share_of_its_oxygens_on_Si": 0.38, "share_of_its_oxygens_on_Hf": 0.46}, "Ce": {"effective_coordination_number": 4.54, "oxygen_bond_angstrom": 2.185, "share_of_its_oxygens_on_Si": 0.44, "share_of_its_oxygens_on_Hf": 0.22}}, "Si_O_Si_bridges": 41, "oxygens_on_one_Si": 15, "O_O_bonds": 0}, "structure_from_the_learned_potentials": {"cell_angstrom": [10.5, 10.5, 28.0], "elements": "Si O Si Si Si O O O O Si O O Si O O O O O Si O O Si O O Si Si O Si O Si O O O O Si O O Si O Si O O O Si Si O Si Si Si O Si O O O Si O O O O O O O O Si O O O O O Si O O Hf O Hf O O O O O O Hf O O O Hf Hf O Hf O O Hf Hf Hf O O Hf O Hf O O Hf Hf Hf O Hf O O O Hf O O Hf Hf Hf O O O O O O Hf O O Hf O O O O O O O O O O Hf O O Hf Hf O O O O O Ce O O O O Ce Be O O Be O O Be O Be Be Be", "tags": "000010011100010000011100110110011101101110000110110000111001101111001000221212122212212122222111211121122122221122122121122111222221111112111111111111111111111111", "positions_angstrom": [[8.664, 9.329, 6.224], [10.185, 8.838, 6.163], [7.684, 6.596, 6.077], [7.259, 2.282, 8.503], [2.353, 9.881, 11.987], [2.057, 10.131, 6.145], [5.978, 1.662, 7.709], [3.773, 6.615, 12.466], [6.152, 7.097, 11.693], [2.787, 2.367, 9.092], [9.453, 3.037, 5.23], [3.985, 9.291, 7.62], [4.941, 5.082, 6.25], [10.081, 10.254, 9.433], [10.035, 4.465, 7.479], [1.264, 8.725, 8.209], [8.048, 9.364, 7.744], [1.68, 3.224, 8.276], [7.469, 8.053, 8.544], [10.21, 1.937, 10.776], [3.893, 7.412, 9.945], [1.696, 1.844, 17.689], [6.226, 5.941, 5.734], [8.746, 0.332, 5.614], [5.209, 4.339, 9.181], [4.725, 6.615, 11.161], [8.416, 2.32, 7.388], [9.243, 0.642, 10.481], [4.167, 3.145, 9.135], [5.539, 1.998, 6.164], [4.389, 0.881, 5.893], [2.025, 6.555, 14.486], [8.002, 8.317, 10.01], [7.857, 1.379, 9.814], [3.386, 0.126, 6.935], [2.288, 2.18, 10.619], [3.664, 8.342, 14.749], [2.026, 5.938, 6.098], [0.274, 7.836, 10.415], [5.208, 10.443, 11.339], [6.745, 3.676, 9.17], [6.88, 1.986, 5.241], [7.811, 8.13, 5.476], [4.512, 8.522, 8.922], [0.859, 4.606, 8.393], [9.007, 10.3, 11.831], [1.112, 1.963, 11.711], [1.22, 8.806, 6.587], [2.977, 7.499, 13.55], [4.98, 5.137, 10.54], [9.922, 4.499, 5.85], [8.8, 5.603, 5.455], [1.813, 5.718, 7.699], [5.887, 7.891, 8.403], [0.016, 6.374, 10.967], [0.673, 3.058, 12.78], [7.481, 5.608, 15.373], [4.932, 5.23, 7.854], [3.539, 5.602, 5.632], [0.662, 0.802, 16.796], [0.647, 8.823, 15.638], [0.9, 5.006, 5.334], [4.932, 9.762, 9.898], [0.749, 9.147, 9.633], [8.933, 6.207, 11.362], [0.384, 5.141, 9.871], [4.967, 3.49, 5.94], [1.839, 7.519, 5.845], [2.015, 9.756, 10.406], [8.409, 1.913, 5.817], [7.998, 6.759, 7.692], [3.024, 1.074, 8.178], [6.146, 5.214, 21.244], [7.258, 3.464, 20.953], [4.508, 10.289, 18.597], [9.979, 10.462, 20.756], [5.498, 1.506, 11.149], [7.588, 1.715, 22.767], [3.379, 5.175, 19.091], [4.779, 1.712, 22.719], [9.978, 3.457, 20.752], [3.482, 10.461, 22.342], [3.518, 8.571, 17.912], [2.01, 10.461, 20.95], [7.259, 10.466, 20.954], [2.391, 7.891, 16.253], [0.894, 1.711, 21.233], [9.961, 6.5, 14.653], [0.896, 8.711, 21.235], [2.337, 8.712, 22.765], [2.337, 1.714, 22.759], [8.734, 3.461, 22.34], [0.896, 5.21, 21.234], [9.698, 3.543, 18.637], [2.904, 0.755, 18.043], [3.483, 6.205, 16.868], [6.147, 8.716, 21.242], [7.809, 2.689, 12.126], [7.307, 8.769, 17.521], [8.565, 8.756, 19.052], [4.73, 10.464, 20.759], [4.613, 6.884, 18.547], [9.935, 7.148, 18.493], [8.733, 10.464, 22.342], [7.59, 5.212, 22.77], [2.007, 5.002, 17.647], [10.031, 1.712, 22.712], [4.78, 5.213, 22.718], [2.008, 6.961, 20.952], [6.143, 1.715, 21.243], [7.602, 1.707, 15.371], [10.034, 0.412, 14.427], [3.482, 6.96, 22.344], [3.48, 3.461, 22.343], [9.843, 10.467, 18.634], [9.977, 6.96, 20.752], [4.78, 8.711, 22.715], [0.598, 8.826, 19.042], [2.337, 5.211, 22.764], [8.501, 10.457, 17.124], [5.638, 1.688, 19.061], [8.736, 6.962, 22.343], [7.59, 8.718, 22.769], [0.742, 1.775, 19.088], [4.649, 3.514, 18.684], [5.898, 5.153, 19.069], [4.729, 6.962, 20.759], [10.032, 5.21, 22.709], [4.729, 3.462, 20.76], [2.009, 3.463, 20.947], [10.032, 8.707, 22.711], [8.619, 1.741, 18.889], [6.204, 7.006, 17.295], [5.81, 8.674, 19.152], [0.634, 3.323, 17.122], [7.159, 1.642, 17.336], [8.707, 5.414, 18.472], [7.258, 6.965, 20.959], [7.138, 5.121, 17.153], [7.71, 8.265, 11.964], [0.631, 5.116, 19.148], [5.94, 10.395, 17.184], [8.92, 7.76, 16.739], [8.806, 8.62, 13.753], [9.126, 4.193, 14.023], [9.472, 2.384, 15.145], [1.398, 0.583, 12.493], [6.43, 9.738, 12.111], [5.907, 3.426, 17.125], [2.922, 3.082, 17.592], [9.283, 4.01, 11.925], [9.689, 7.928, 15.22], [0.747, 5.886, 12.3], [8.462, 3.391, 17.021], [6.882, 1.942, 11.25], [3.876, 10.242, 12.246], [1.973, 8.517, 12.74], [0.359, 10.298, 15.585], [0.947, 6.683, 17.19], [9.331, 10.01, 13.385], [8.801, 5.557, 14.706], [0.677, 6.249, 13.8]]}, "structure_after_r2SCAN": {"cell_angstrom": [10.5, 10.5, 28.0], "elements": "Si O Si Si Si O O O O Si O O Si O O O O O Si O O Si O O Si Si O Si O Si O O O O Si O O Si O Si O O O Si Si O Si Si Si O Si O O O Si O O O O O O O O Si O O O O O Si O O Hf O Hf O O O O O O Hf O O O Hf Hf O Hf O O Hf Hf Hf O O Hf O Hf O O Hf Hf Hf O Hf O O O Hf O O Hf Hf Hf O O O O O O Hf O O Hf O O O O O O O O O O Hf O O Hf Hf O O O O O Ce O O O O Ce Be O O Be O O Be O Be Be Be", "tags": "000010011100010000011100110110011101101110000110110000111001101111001000221212122212212122222111211121122122221122122121122111222221111112111111111111111111111111", "positions_angstrom": [[8.664, 9.329, 6.224], [10.185, 8.838, 6.163], [7.684, 6.596, 6.077], [7.259, 2.282, 8.503], [2.2, 9.877, 12.032], [2.057, 10.131, 6.145], [5.978, 1.662, 7.709], [3.497, 6.598, 12.452], [5.888, 7.201, 11.77], [2.795, 2.366, 9.072], [9.453, 3.037, 5.23], [3.985, 9.291, 7.62], [4.941, 5.082, 6.25], [9.997, 10.24, 9.375], [10.035, 4.465, 7.479], [1.264, 8.725, 8.209], [8.048, 9.364, 7.744], [1.68, 3.224, 8.276], [7.469, 8.053, 8.544], [10.176, 1.865, 10.809], [3.804, 7.432, 9.91], [0.985, 1.632, 17.657], [6.226, 5.941, 5.734], [8.746, 0.332, 5.614], [5.197, 4.362, 9.196], [4.517, 6.626, 11.184], [8.416, 2.32, 7.388], [9.189, 0.599, 10.463], [4.157, 3.165, 9.146], [5.539, 1.998, 6.164], [4.389, 0.881, 5.893], [1.572, 6.484, 14.393], [7.923, 8.284, 10.037], [7.823, 1.39, 9.837], [3.386, 0.126, 6.935], [2.309, 2.044, 10.567], [3.22, 8.188, 14.869], [2.026, 5.938, 6.098], [0.099, 7.788, 10.293], [5.064, 10.488, 11.343], [6.724, 3.676, 9.174], [6.88, 1.986, 5.241], [7.811, 8.13, 5.476], [4.512, 8.522, 8.922], [0.859, 4.606, 8.393], [8.927, 10.223, 11.777], [1.135, 1.96, 11.654], [1.22, 8.806, 6.587], [2.642, 7.418, 13.573], [4.912, 5.179, 10.548], [9.922, 4.499, 5.85], [8.8, 5.603, 5.455], [1.813, 5.718, 7.699], [5.887, 7.891, 8.403], [-0.206, 6.333, 10.821], [0.84, 3.272, 12.475], [7.143, 4.94, 15.189], [4.932, 5.23, 7.854], [3.539, 5.602, 5.632], [-0.014, 0.503, 16.883], [0.033, 8.733, 15.546], [0.9, 5.006, 5.334], [4.898, 9.76, 9.912], [0.652, 9.122, 9.604], [8.732, 5.939, 11.065], [0.394, 5.102, 9.86], [4.967, 3.49, 5.94], [1.839, 7.519, 5.845], [1.85, 9.746, 10.457], [8.409, 1.913, 5.817], [7.998, 6.759, 7.692], [3.024, 1.074, 8.178], [5.395, 4.941, 21.156], [6.507, 3.191, 20.866], [3.774, 10.002, 18.547], [9.228, 10.189, 20.668], [5.368, 1.55, 11.152], [6.838, 1.442, 22.68], [2.668, 4.925, 19.015], [4.029, 1.438, 22.632], [9.227, 3.184, 20.664], [2.731, 10.188, 22.255], [2.79, 8.316, 17.889], [1.259, 10.188, 20.863], [6.508, 10.193, 20.866], [1.734, 7.7, 16.216], [0.143, 1.438, 21.145], [9.447, 6.404, 14.498], [0.145, 8.438, 21.148], [1.587, 8.439, 22.678], [1.586, 1.441, 22.671], [7.983, 3.188, 22.253], [0.145, 4.937, 21.146], [8.981, 3.222, 18.529], [2.227, 0.574, 18.067], [2.782, 5.976, 16.802], [5.396, 8.442, 21.154], [7.713, 2.516, 12.322], [6.601, 8.496, 17.385], [7.843, 8.46, 18.907], [3.979, 10.191, 20.672], [3.944, 6.592, 18.443], [9.232, 6.886, 18.377], [7.982, 10.191, 22.255], [6.84, 4.939, 22.682], [1.286, 4.757, 17.589], [9.281, 1.439, 22.624], [4.029, 4.94, 22.63], [1.257, 6.688, 20.864], [5.393, 1.442, 21.155], [6.359, 1.391, 15.27], [9.45, 0.483, 14.416], [2.732, 6.687, 22.256], [2.729, 3.188, 22.255], [9.135, 10.215, 18.532], [9.226, 6.687, 20.664], [4.029, 8.438, 22.628], [-0.132, 8.545, 18.944], [1.586, 4.938, 22.676], [7.758, 10.235, 17.01], [4.941, 1.43, 18.98], [7.985, 6.689, 22.256], [6.839, 8.445, 22.681], [0.016, 1.543, 19.05], [3.924, 3.262, 18.605], [5.193, 4.899, 18.971], [3.978, 6.689, 20.671], [9.281, 4.936, 22.621], [3.978, 3.189, 20.672], [1.258, 3.19, 20.859], [9.281, 8.434, 22.624], [7.888, 1.44, 18.871], [5.548, 6.68, 17.1], [5.11, 8.351, 19.039], [-0.03, 3.07, 17.13], [6.384, 1.335, 17.358], [8.001, 5.1, 18.274], [6.507, 6.692, 20.871], [6.466, 4.814, 16.998], [7.459, 8.335, 11.955], [-0.122, 4.899, 19.049], [5.196, 10.092, 17.144], [8.257, 7.531, 16.572], [8.492, 8.592, 13.698], [9.183, 3.984, 13.989], [8.026, 2.218, 14.709], [1.323, 0.637, 12.561], [6.337, 9.901, 12.142], [5.198, 3.187, 17.063], [2.241, 2.852, 17.498], [9.354, 3.939, 11.921], [9.147, 7.824, 15.131], [0.405, 5.93, 12.237], [7.739, 2.939, 16.906], [6.784, 1.863, 11.357], [3.749, 10.18, 12.236], [1.747, 8.524, 12.749], [-0.31, 10.24, 15.565], [0.258, 6.458, 17.063], [9.087, 9.974, 13.342], [8.513, 5.245, 14.662], [0.232, 6.223, 13.723]]}, "run_times": ["melt and quench of 2 cells with the learned potential PET-MAD, 64 runs (162 atoms): 1,854 to 4,591 s each on 4 vCPUs (AMD EPYC, Intel Xeon).", "r²SCAN relaxation, 128 runs (162 atoms): 320 to 6,192 s each on 16 vCPUs (AMD EPYC, Intel Xeon).", "HSE06 single point, 4 runs (162 atoms): 455 to 1,738 s each on 16 vCPUs (AMD EPYC, Intel Xeon)."]}